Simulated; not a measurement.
{"formula": "PbPa2O7", "space_group": "R-3m", "property": "relaxed structure and formation energy", "method": {"name": "r²SCAN", "program": "dft", "known_error": "On compounds of Pa to Cm in our tests, with or without rVV10, it missed over 50 measured formation enthalpies by 0.07 to 0.08 eV per atom and 147 volumes by 2.2% on average. Its competing phases and elements may have used any of our builds. Put on one zero, their energies agreed within 0.13 meV per atom in nine of ten, but about one magnetic run in fifty ended in another state."}, "notes": ["A learned potential took the relaxation's first steps, and DFT finished it. No distortion of lower symmetry was looked for, except any that an order of spins or orbitals brings, so the crystal may be unstable against one.", "The values with spin–orbit coupling rest on a further run, with no atom moved. All the others leave it out. With Pa to Cm we haven't tested the coupling's effect on the formation energy against measurement, and it can differ much between functionals and between programs.", "The hull is built from a list of measured and predicted phases of these elements, in the same method. Most of those were relaxed by a learned potential and then loosely by DFT, which in a few left the potential's cell as it was.", "In our tests the cohesive energies of Th to Cm missed by up to 1 eV per atom.", "Without spin–orbit coupling, which lowers free atoms of Tl, Pb, Bi and Po, the cohesive energy is too high.", "A label such as O1 counts that element's sites, in the structure's order.", "The formation energy is relative to fcc Pb, tetragonal Pa and O₂ molecules.", "Our list of phases has no other structure of this formula, so none was compared.", "Few compounds of Pa have been made, so a missing competing phase is likelier than usual.", "Protactinium has no stable isotope, so this crystal is radioactive.", "Where empty 5f levels set the gap, that in r²SCAN can be far narrower than a hybrid functional's, and we haven't tested it against measurement."], "structure": {"cell": {"a": 3.829, "c": 31.491}, "sites": [["Pb", "3a", 0, 0, 0], ["Pa", "6c", 0, 0, 0.4336], ["O", "3b", 0, 0, 0.5], ["O", "6c", 0, 0, 0.0732], ["O", "6c", 0, 0, 0.2203], ["O", "6c", 0, 0, 0.3572]], "relaxed_in": "r²SCAN", "before_relaxation": {"source": "a calculated one from the Alexandria database", "space_group": "R-3m", "cell": {"a": 3.845, "c": 32.019}, "sites": [["Pb", "3a", 0, 0, 0], ["Pa", "6c", 0, 0, 0.4343], ["O", "3b", 0, 0, 0.5], ["O", "6c", 0, 0, 0.0744], ["O", "6c", 0, 0, 0.2196], ["O", "6c", 0, 0, 0.3581]]}}, "values": {"formation_energy_eV_per_atom": -2.915, "energy_above_hull_meV_per_atom": 72, "cohesive_energy_eV_per_atom": 6.46, "band_gap_eV": 1.14, "gap_is_direct": false, "least_direct_gap_eV": 1.65, "density_g_per_cm3": 9.74, "volume_Å3_per_atom": 13.33, "magnetic_order": "none", "formation_energy_with_spin_orbit_eV_per_atom": -2.905, "band_gap_with_spin_orbit_eV": 1.11, "least_direct_gap_with_spin_orbit_eV": 1.61, "dimensions_of_bonding": 3, "is_polar": false, "nearest_neighbours_Å": {"Pa–O": 2.09, "Pb–O": 2.3}, "neighbours": {"Pb": "8 O (2 at 2.30 and 6 at 2.34 Å) [PbO₈ cube]", "Pa": "8 O at 2.09 to 2.41 Å [PaO₈ cube]", "O1": "2 Pa at 2.09 Å (180° apart)", "O2": "1 Pb at 2.30 Å and 3 Pa at 2.37 Å", "O3": "3 Pa at 2.25 Å", "O4": "3 Pb at 2.34 Å and 1 Pa at 2.41 Å"}, "shortest_distances_of_other_pairs_Å": {"Pb–Pb": 3.83, "Pa–Pa": 3.83, "Pb–Pa": 3.85}, "lowest_mixture_of_other_formulas": [{"formula": "PbPa2O6", "space_group": "P-3m1", "share_of_atoms": 0.9, "formation_energy_eV_per_atom": -3.316, "structure_is_by_analogy": true}, {"formula": "O2", "space_group": "C2/m", "share_of_atoms": 0.1, "formation_energy_eV_per_atom": -0.028, "structure_is_from": "the Materials Project"}], "energy_above_that_mixture_meV_per_atom": 72}, "notes_on_the_results": {"notes": ["Through its 8 O, Pb shares edges with 6 Pb and 6 Pa. Through its 8 O, Pa shares edges with 3 Pb and 6 Pa, and a corner with 1 Pa.", "No moments survive from a start with parallel spins.", "The band gap is indirect, from a point near k = (0.32, 0, 1.03) to the zone-boundary point k = (0, 0, 1.5). The least direct gap lies at a point near k = (0, 0.17, 1.33). Here k is in the reciprocal axes of the conventional cell."]}, "run_times": {"relaxation_and_ground_state": ["The learned potential PET-MAD, first guess at the structure, which DFT may not use (10 atoms): 16 s on 4 vCPUs (AMD EPYC).", "r²SCAN single point, 3 runs (10 atoms): from 8 s (64 k-points) to 13 s (100 k-points, spin-polarised) on 4 vCPUs (Intel Xeon), summing to 33 s.", "r²SCAN relaxation (10 atoms, 100 k-points, 8 steps): 17 s on 4 vCPUs (Intel Xeon).", "r²SCAN single point with band energies, 3 runs (10 atoms, 100 k-points): from 7 s (bands at 11 k-points) to 11 s (bands at 61 k-points) on 4 vCPUs (Intel Xeon), summing to 26 s.", "r²SCAN+SOC single point with band energies (10 atoms, 64 k-points, bands at 11 k-points): 20 s on 4 vCPUs (Intel Xeon).", "Together these used 7.5 vCPU-minutes."]}}